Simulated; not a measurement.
{"formula": "Y4SbTeSe2", "space_group": "P2/m", "property": "electric field gradients and quadrupole couplings", "method": {"name": "r²SCAN+rVV10", "program": "dft", "known_error": "In our tests on 74 crystals, 83 quadrupole couplings of various elements lay typically 10% from the measured ones, and within 25% four times in five, though small ones can be far off."}, "notes": ["The gradients are for atoms at rest. Vzz is the tensor's principal value of largest size. A coupling is the size of eQVzz/h, for the isotope's tabulated quadrupole moment Q (Stone, IAEA, INDC(NDS)-0833, 2021). A site's number counts its element's sites in the structure's order.", "Spin–orbit coupling is left out, which can move the gradients at and beside Sb and Te. In our tests it moved some heavy elements' by next to nothing, and Bi's in Bi₂Se₃ by over half."], "caution": "Some of these results are doubtful; see the notes after them.", "structure": {"cell": {"a": 7.277, "b": 4.198, "c": 7.315, "beta": 109.37}, "sites": [["Y", "2m", 0.2344, 0, 0.7243], ["Y", "2n", 0.2494, 0.5, 0.269], ["Sb", "1a", 0, 0, 0], ["Te", "1e", 0.5, 0.5, 0], ["Se", "1f", 0, 0.5, 0.5], ["Se", "1g", 0.5, 0, 0.5]], "relaxed_in": "r²SCAN+rVV10", "starting_structure": "a calculated one from the Alexandria database"}, "values": {"sites": {"Y1": {"Vzz_1e21_V_per_m2": -1.66, "asymmetry": 0.18}, "Y2": {"Vzz_1e21_V_per_m2": 1.79, "asymmetry": 0.36}, "Sb": {"Vzz_1e21_V_per_m2": -1.22, "asymmetry": 0.61, "Vzz_axis": "along b", "isotope": "121Sb", "quadrupole_coupling_size_MHz": 16.0, "highest_NQR_line_MHz": 4.53}, "Te": {"Vzz_1e21_V_per_m2": 4.51, "asymmetry": 0.33}, "Se1": {"Vzz_1e21_V_per_m2": -2.36, "asymmetry": 0.37}, "Se2": {"Vzz_1e21_V_per_m2": -2.46, "asymmetry": 0.17}}}, "ground_state": {"method": "r²SCAN+rVV10", "program": "dft", "energy_above_hull_meV_per_atom": 23, "magnetic_order": "none"}, "notes_on_the_results": {"notes": ["At Sb, a coarser mesh of k-points changes the gradient by 5%.", "By Löwdin's projections, Sb's p orbital along the axis of Vzz holds 1.34 electrons, and the two across it 1.34 each on average. These counts move charge from anions to cations, so they compare only between sites with like neighbours, and to about 0.03 electron. In our tests an imbalance of under 0.2 electron followed the gradient poorly.", "At Y1, Y2, Te, Se1 and Se2, a coarser mesh of k-points may change the gradient by up to a quarter, or by 0.04 × 10²¹ V/m² where it is small."]}, "run_times": {"this_property": ["r²SCAN+rVV10 single point with electric field gradients, 2 runs (8 atoms): 22 s (960 k-points) and 35 s (1,936 k-points) on 16 vCPUs (AMD EPYC).", "r²SCAN+rVV10 single point (8 atoms, 420 k-points): 20 s on 16 vCPUs (AMD EPYC).", "Together these used 21 vCPU-minutes."]}}